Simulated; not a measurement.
{"formula": "RbAlBr4", "space_group": "Pnma", "property": "relaxed structure and formation energy", "method": {"name": "r²SCAN+rVV10", "program": "dft"}, "notes": ["The hull is built from a list of measured and predicted phases of these elements, in the same method. Most of those were relaxed by a learned potential and then loosely by DFT, which in a few left the potential's cell as it was.", "A label such as Br1 counts that element's sites, in the structure's order.", "The formation energy is relative to bcc Rb, fcc Al and solid Br₂.", "The gap of a halide in r²SCAN+rVV10 is typically 25 to 35% too narrow, by our tests."], "caution": "Some of these results are doubtful; see the notes after them.", "structure": {"cell": {"a": 11.342, "b": 7.406, "c": 9.903}, "sites": [["Rb", "4c", 0.1892, 0.25, 0.1995], ["Al", "4c", 0.0672, 0.25, 0.6881], ["Br", "4c", 0.2381, 0.25, 0.5624], ["Br", "4c", 0.3999, 0.25, 0.943], ["Br", "8d", 0.0697, 0.0003, 0.8278]], "relaxed_in": "r²SCAN+rVV10", "before_relaxation": {"source": "a calculated one from the Materials Project", "space_group": "Pnma", "cell": {"a": 11.828, "b": 7.53, "c": 9.877}, "sites": [["Rb", "4c", 0.1809, 0.25, 0.1652], ["Al", "4c", 0.0622, 0.25, 0.6905], ["Br", "4c", 0.2066, 0.25, 0.5347], ["Br", "4c", 0.3858, 0.25, 0.9061], ["Br", "8d", 0.0807, 0.0016, 0.8269]]}}, "values": {"formation_energy_eV_per_atom": -1.584, "energy_above_hull_meV_per_atom": 0, "cohesive_energy_eV_per_atom": 3.33, "band_gap_eV": 4.92, "gap_is_direct": false, "least_direct_gap_eV": 4.93, "density_g_per_cm3": 3.45, "volume_Å3_per_atom": 34.66, "magnetic_order": "none", "dimensions_of_bonding": 3, "is_polar": false, "nearest_neighbours_Å": {"Al–Br": 2.3, "Rb–Br": 3.48}, "neighbours": {"Rb": "8 Br at 3.48 to 4.03 Å [2 more Br at 4.34 Å]", "Al": "4 Br (2 at 2.30 and 2 at 2.31 Å) [AlBr₄ tetrahedron, angles 106 to 113°]", "Br1": "1 Al at 2.30 Å and 3 Rb (1 at 3.64 and 2 at 4.03 Å)", "Br2": "1 Al at 2.30 Å and 1 Rb at 3.49 Å", "Br3": "1 Al at 2.31 Å and 2 Rb at 3.48 and 3.54 Å"}, "lowest_mixture_of_other_formulas": [{"formula": "AlBr3", "space_group": "C2/m", "share_of_atoms": 0.667, "formation_energy_eV_per_atom": -1.246, "structure_is_by_analogy": true}, {"formula": "RbBr", "space_group": "Pm-3m", "share_of_atoms": 0.333, "formation_energy_eV_per_atom": -1.985, "structure_is_from": "the Materials Project"}], "energy_above_that_mixture_meV_per_atom": -92}, "notes_on_the_results": {"notes": ["DFT reaches this structure both by itself and after a learned potential has taken the relaxation's first steps. No distortion of lower symmetry was looked for, except any that an order of spins or orbitals brings, so the crystal may be unstable against one.", "The crystal's relaxation moved far from the starting structure.", "The AlBr₃ in the mixture lies 26 meV per atom below a measured form, which is in space group P2_1/c (COD 1557154).", "The RbBr in the mixture lies 3 meV per atom below its usual form, which is in space group Fm-3m (COD 9009737).", "Another structure of this formula, one built by analogy with a form of InAlBr₄, in space group P2/c, lies 3 meV per atom below the crystal, which counts as a tie, and has nearly the same volume.", "No moments survive from a start with parallel spins.", "The band gap is indirect, from the zone-boundary point k = (0.5, 0, 0.5) to Γ. The least direct gap lies at Γ. Here k is in the reciprocal axes of the conventional cell."], "on_the_method": {"known_error": "On compounds with a large volume per atom in our tests, it missed measured formation enthalpies by 0.06 eV per atom and volumes by 1.7% on average. Its competing phases and elements may have used any of our builds. Put on one zero, their energies agreed within 0.13 meV per atom in nine of ten, but about one magnetic run in fifty ended in another state."}}, "run_times": {"relaxation_and_ground_state": ["The learned potential PET-MAD, first guess at the structure, which DFT may not use (24 atoms): 14 s on 4 vCPUs (AMD EPYC).", "r²SCAN+rVV10 single point, 3 runs (24 atoms): from 7 s to 16 s (both of those: 12 k-points, spin-polarised) on 16 vCPUs, summing to 36 s.", "r²SCAN+rVV10 relaxation, 2 runs (24 atoms): 15 s (8 k-points, 6 steps) and 19 s (12 k-points, 7 steps) on 16 vCPUs (Intel Xeon).", "r²SCAN+rVV10 single point with band energies, 2 runs (24 atoms, 12 k-points): 12 s (bands at 18 k-points) and 23 s (bands at 48 k-points) on 16 vCPUs (Intel Xeon).", "Together these used 29 vCPU-minutes."]}}